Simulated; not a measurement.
{"formula": "W2Rh3Ir3", "space_group": "Amm2", "property": "relaxed structure and formation energy", "method": {"name": "r²SCAN", "program": "dft", "known_error": "On alloys and other crystals with few anions or none in our tests, it missed measured formation enthalpies by 0.05 eV per atom and volumes by 1.5% on average. Its competing phases and elements may have used any of our builds. Put on one zero, their energies agreed within 0.13 meV per atom in nine of ten, but about one magnetic run in fifty ended in another state."}, "notes": ["A learned potential took the relaxation's first steps, and DFT finished it. No distortion of lower symmetry was looked for, except any that an order of spins or orbitals brings, so the crystal may be unstable against one.", "The values with spin–orbit coupling rest on a further run, with no atom moved. All the others leave it out.", "The hull is built from a list of measured and predicted phases of these elements, in the same method. Most of those were relaxed by a learned potential and then loosely by DFT, which in a few left the potential's cell as it was.", "In our tests the cohesive energies of 22 transition metals missed by 0.4 eV per atom on average, and a compound carries its elements' errors in proportion.", "The states at the Fermi level are averaged over about 0.1 eV.", "A label such as W1 counts that element's sites, in the structure's order.", "The formation energy is relative to bcc W, fcc Rh and fcc Ir.", "Our list of phases has no other structure of this formula, so none was compared."], "structure": {"cell": {"a": 4.371, "b": 5.487, "c": 9.501}, "sites": [["W", "2a", 0, 0, 0], ["W", "2b", 0.5, 0, 0.333], ["Rh", "2a", 0, 0, 0.4981], ["Rh", "4e", 0.5, 0.2493, 0.0816], ["Ir", "2b", 0.5, 0, 0.8312], ["Ir", "4d", 0, 0.2489, 0.7484]], "relaxed_in": "r²SCAN", "before_relaxation": {"source": "a calculated one from the Open Quantum Materials Database", "space_group": "Amm2", "cell": {"a": 4.404, "b": 5.525, "c": 9.57}, "sites": [["W", "2a", 0, 0, 0], ["W", "2b", 0.5, 0, 0.3331], ["Rh", "2a", 0, 0, 0.4984], ["Rh", "4e", 0.5, 0.249, 0.0819], ["Ir", "2b", 0.5, 0, 0.8317], ["Ir", "4d", 0, 0.2491, 0.7488]]}}, "values": {"formation_energy_eV_per_atom": -0.338, "energy_above_hull_meV_per_atom": 0, "cohesive_energy_eV_per_atom": 7.04, "band_gap_eV": 0.0, "states_at_fermi_level_per_eV_per_atom": 0.63, "unenhanced_sommerfeld_coefficient_mJ_per_K2_per_mol_of_atoms": 1.5, "density_g_per_cm3": 18.26, "volume_Å3_per_atom": 14.24, "magnetic_order": "none", "formation_energy_with_spin_orbit_eV_per_atom": -0.333, "band_gap_with_spin_orbit_eV": 0.0, "states_at_fermi_level_with_spin_orbit_per_eV_per_atom": 0.63, "dimensions_of_bonding": 3, "is_polar": true, "nearest_neighbours_Å": {"Ir–Ir": 2.69, "W–Rh": 2.69}, "neighbours": {"W1": "6 Rh (4 at 2.69 and 2 at 2.74 Å) and 6 Ir (2 at 2.71, 2 at 2.73 and 2 at 2.75 Å) [anticuboctahedron]", "W2": "6 Rh (2 at 2.69, 2 at 2.73 and 2 at 2.75 Å) and 6 Ir (4 at 2.71 and 2 at 2.74 Å) [anticuboctahedron]", "Rh1": "4 W (2 at 2.69 and 2 at 2.74 Å), 4 Rh at 2.70 Å and 4 Ir at 2.74 Å [anticuboctahedron]", "Rh2": "4 W (2 at 2.69, 1 at 2.73 and 1 at 2.75 Å), 4 Ir (2 at 2.70 and 2 at 2.74 Å) and 4 Rh (2 at 2.70, 1 at 2.74 and 1 at 2.75 Å) [anticuboctahedron]", "Ir1": "4 Ir at 2.69 Å, 4 W (2 at 2.71 and 2 at 2.74 Å) and 4 Rh at 2.74 Å [anticuboctahedron]", "Ir2": "4 Ir (2 at 2.69, 1 at 2.73 and 1 at 2.76 Å), 4 Rh (2 at 2.70 and 2 at 2.74 Å) and 4 W (2 at 2.71, 1 at 2.73 and 1 at 2.75 Å) [anticuboctahedron]"}, "shortest_distances_of_other_pairs_Å": {"W–W": 3.85}, "lowest_mixture_of_other_formulas": [{"formula": "WRhIr2", "space_group": "Ama2", "share_of_atoms": 0.5, "formation_energy_eV_per_atom": -0.35, "structure_is_from": "OQMD"}, {"formula": "WRh2Ir", "space_group": "Ama2", "share_of_atoms": 0.5, "formation_energy_eV_per_atom": -0.32, "structure_is_from": "OQMD"}], "energy_above_that_mixture_meV_per_atom": -3}, "notes_on_the_results": {"notes": ["The relaxed crystal is itself among the listed phases, one from OQMD.", "No lower state came from starting with parallel or opposed spins."]}, "run_times": {"relaxation_and_ground_state": ["The learned potential PET-MAD, first guess at the structure, which DFT may not use (8 atoms): 13 s on 4 vCPUs (AMD EPYC).", "r²SCAN single point, 9 runs (8 atoms): from 11 s (300 k-points, light settings) to 43 s (300 k-points, spin-polarised, light settings) on 4 vCPUs (AMD EPYC), summing to 3.1 min.", "r²SCAN single point, 3 runs (16 atoms, spin-polarised, light settings): from 16 s (150 k-points) to 23 s (168 k-points) on 16 vCPUs (AMD EPYC), summing to 55 s.", "r²SCAN relaxation, 2 runs (8 atoms): 12 s (336 k-points, 5 steps) and 18 s (768 k-points, 4 steps) on 16 vCPUs (AMD EPYC).", "r²SCAN single point with band energies (8 atoms, 441 k-points, bands at 317 k-points): 15 s on 16 vCPUs (AMD EPYC).", "r²SCAN single point with density of states (8 atoms, 189 k-points, 1,512-point k-mesh for the density of states): 26 s on 4 vCPUs (AMD EPYC).", "r²SCAN+SOC single point with density of states (8 atoms, 189 k-points, 1,512-point k-mesh for the density of states): 25 s on 16 vCPUs (AMD EPYC).", "Together these used 48 vCPU-minutes."]}}